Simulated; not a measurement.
{"formula": "GaSb2Te2Cl4", "space_group": "P-1", "property": "Bader charges", "method": {"name": "r²SCAN+rVV10, with Bader's analysis of the density", "program": "our DFT code", "known_error": "In our tests on over 100 crystals, our DFT code's and VASP's mean charges of an element differed by 0.01 e in the median, and by about 0.3 e at most, in perchlorates, where our DFT code's match a calculation with all the electrons."}, "notes": ["Sites are numbered by element in the order of the structure's list, and are given only where an element's atoms differ by 0.05 e or more.", "A Bader charge is not an oxidation state: in a salt it's usually smaller, and in an alloy it also counts how the atoms share the space.", "Our own script averages the atoms' charges, and gives any maximum of the density on a bond between two like atoms of a non-metal or metalloid to those atoms.", "The values leave out spin–orbit coupling.", "The remaining notes are on the crystal's structure and ground state.", "With spin–orbit coupling a gap in r²SCAN+rVV10 is usually too narrow, so it needn't be nearer the real one than the gap without."], "caution": "The crystal's structure or ground state is in some doubt; see the notes after the results.", "structure": {"cell": {"a": 9.58, "b": 13.497, "c": 17.912, "alpha": 71.33, "beta": 86.86, "gamma": 87.26}, "sites": [["Ga", "2i", -0.0077, 0.2566, 0.1887], ["Ga", "2i", 0.0187, 0.7537, 0.1416], ["Ga", "2i", 0.4651, 0.4711, 0.6739], ["Ga", "2i", 0.4878, -0.0006, 0.6617], ["Sb", "2i", 0.0333, 0.2042, 0.6258], ["Sb", "2i", 0.1148, 0.7201, 0.587], ["Sb", "2i", 0.1839, 0.9429, 0.5412], ["Sb", "2i", 0.1974, 0.4874, 0.4682], ["Sb", "2i", 0.2958, 0.2709, -0.0138], ["Sb", "2i", 0.3327, 0.8063, 0.9255], ["Sb", "2i", 0.4297, 1.0213, 0.8937], ["Sb", "2i", 0.4135, 0.4806, 0.1082], ["Te", "2i", 0.0495, 0.4507, 0.6173], ["Te", "2i", 0.0703, 1.0014, 0.3886], ["Te", "2i", 0.1587, 0.248, 0.4722], ["Te", "2i", 0.2302, 0.7216, 0.4361], ["Te", "2i", 0.3113, 0.5218, 0.9556], ["Te", "2i", 0.3045, 0.0351, 0.0392], ["Te", "2i", 0.401, 0.2427, 0.1368], ["Te", "2i", 0.4293, 0.7269, 0.0813], ["Cl", "2i", 0.0339, 0.3692, 0.0715], ["Cl", "2i", 0.0465, 0.8536, 0.0183], ["Cl", "2i", 0.0397, 0.1012, 0.1805], ["Cl", "2i", 0.0564, 0.5923, 0.146], ["Cl", "2i", 0.1264, 0.2986, 0.2688], ["Cl", "2i", 0.1566, 0.8037, 0.2149], ["Cl", "2i", 0.1962, 0.2185, 0.8195], ["Cl", "2i", 0.2229, 0.7338, 0.767], ["Cl", "2i", 0.277, 0.0107, 0.7141], ["Cl", "2i", 0.3166, 0.5512, 0.2912], ["Cl", "2i", 0.3307, 0.4725, 0.7753], ["Cl", "2i", 0.3664, 0.9599, 0.2635], ["Cl", "2i", 0.4086, 0.3487, 0.6268], ["Cl", "2i", 0.4545, 0.6239, 0.5824], ["Cl", "2i", 0.4686, 0.158, 0.3421], ["Cl", "2i", 0.4979, 0.8888, 0.4567]], "relaxed_in": "r²SCAN+rVV10", "starting_structure": "a calculated one from the Materials Project"}, "values": {"mean_charges_e": {"Ga": 1.64, "Sb": 0.62, "Te": -0.21, "Cl": -0.61}, "charges_of_unlike_sites_e": {"Sb1": 0.71, "Sb2": 0.58, "Sb3": 0.47, "Sb4": 0.73, "Sb5": 0.73, "Sb6": 0.54, "Sb7": 0.53, "Sb8": 0.69, "Te1": -0.28, "Te2": -0.18, "Te3": -0.24, "Te4": -0.16, "Te5": -0.2, "Te6": -0.18, "Te7": -0.2, "Te8": -0.26}, "mean_basin_volumes_Å3": {"Ga": 10.6, "Sb": 29.5, "Te": 37.0, "Cl": 31.8}}, "ground_state": {"method": "r²SCAN+rVV10", "program": "our DFT code", "energy_above_hull_meV_per_atom": 0, "magnetic_order": "none"}, "notes_on_the_results": {"notes": ["The remaining notes are on the crystal's structure and ground state.", "The crystal's relaxation moved far from the starting structure.", "The ground state's band edges weren't searched for again with spin–orbit coupling, so its gap with that may be too wide.", "At its size, the gap in r²SCAN+rVV10 is typically 20 to 40% too narrow, by our tests, and can be under half the real one."]}, "run_times": {"this_property": ["Our DFT code, r²SCAN+rVV10 single point with Bader charges (72 atoms, 24 k-points): 5.6 min on 16 vCPUs (Intel Xeon)."]}}